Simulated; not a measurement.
{"formula": "C3H3F3N4", "space_group": "P2_1/c", "property": "effective masses", "method": {"name": "r²SCAN+rVV10 without spin–orbit coupling or phonons, as the bare bands' conductivity masses, averaged over each edge's carriers at 300 K", "program": "The DFT code and BoltzTraP2 26.3.1"}, "notes": ["A carrier's mass is the harmonic mean over directions.", "The distance to the next band is the least at one k-point, among the states within 0.1 eV of the edge.", "Values are capped at 50 mₑ. A heavier mass is only rough, and the interpolation's noise can make it far too light.", "The remaining notes are on the crystal's structure and ground state.", "In a crystal of molecules, the gap in r²SCAN+rVV10 was typically 35 to 45% narrower than by G₀W₀ in our tests."], "values": {"electron_mass_mₑ": 5.0, "electron_masses_by_direction_mₑ": {"at 3° from c": 2.2, "along b": 8.6, "at 3° from the normal to the bc plane": 28}, "electron_density_of_states_mass_mₑ": 5.6, "effective_density_of_conduction_states_at_300_K_per_cm3": 3.3e+20, "conduction_bottom_at": "Γ", "distance_to_the_next_conduction_band_eV": 0.0, "hole_mass_mₑ": 11, "hole_masses_by_direction_mₑ": {"along c": 7.3, "along b": 7.4, "along a": "over 50"}, "hole_density_of_states_mass_mₑ": 10, "effective_density_of_valence_states_at_300_K_per_cm3": 8.5e+20, "valence_top_at": "Γ", "distance_to_the_next_valence_band_eV": 0.0}, "structure": {"cell": {"a": 8.345, "b": 9.549, "c": 6.494, "beta": 89.83}, "sites": [["C", "4e", 0.0514, 0.1732, 0.2021], ["C", "4e", 0.1929, 0.6674, 0.2197], ["C", "4e", 0.3527, 0.6081, 0.1682], ["H", "4e", 0.0502, 0.0972, 0.7276], ["H", "4e", 0.2304, 0.0361, 0.1611], ["H", "4e", 0.2905, 0.2065, 0.181], ["N", "4e", 0.0047, 0.6954, 0.7767], ["N", "4e", 0.0678, 0.5826, 0.2638], ["N", "4e", 0.1625, 0.6979, 0.723], ["N", "4e", 0.2023, 0.1388, 0.1439], ["F", "4e", 0.3367, 0.5011, 0.0341], ["F", "4e", 0.4282, 0.5546, 0.334], ["F", "4e", 0.4502, 0.7043, 0.0853]], "relaxed_in": "r²SCAN+rVV10", "starting_structure": "a measured one from the Crystallography Open Database"}, "ground_state": {"method": "r²SCAN+rVV10", "program": "dft", "energy_above_hull_meV_per_atom": 190, "magnetic_order": "none"}, "notes_on_the_results": {"notes": ["Holes, whose edge lies at Γ: 7.27 mₑ along c, 7.37 along b and over 700 along a, with a harmonic mean of 10.9. Their density-of-states mass, with all bands and valleys, is 10.5 mₑ. At the edge's own wavevector, the next band lies 0.14 eV lower. Among the states within 0.1 eV of the edge, that vertical distance falls to zero.", "The remaining notes are on the crystal's structure and ground state.", "Its volume ends 7% smaller than in the measured structure from which it began. The calculation leaves out thermal and zero-point expansion."], "on_the_method": {"known_error": "We have no test on crystals of molecules or on bands as narrow as its electrons' and holes', whose masses depend strongly on the functional, and whose real carriers often hop as small polarons."}}, "run_times": {"this_property": ["r²SCAN+rVV10 single point with band energies, 6 runs (52 atoms, 24 k-points): from 8 s (bands at 1 k-point) to 58 s (bands at 320 k-points) on 16 vCPUs, summing to 3.3 min.", "BoltzTraP2, band interpolation and Boltzmann transport (52 atoms, 8 bands, 406 irreducible k-points): 4 s on 4 vCPUs (AMD EPYC).", "Together these used 54 vCPU-minutes."]}}